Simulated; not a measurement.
{"formula": "Ni2SiO4", "space_group": "Fd-3m", "property": "thermal expansion", "method": {"name": "the quasi-harmonic approximation to first order (Grüneisen's relation), by finite displacements in r²SCAN+U", "program": "The DFT code for the forces and stresses, with our own scripts for the phonons and their sums", "known_error": "In our test of r²SCAN on 31 insulators without moments, mostly simple and all bonded in three dimensions, the mean coefficient near 300 K was typically 9% from the measured one, and nine in ten were within 20%."}, "notes": ["The phonons are frozen waves at one special wavevector, in a supercell of 28 atoms, with the crystal pulled and pushed by up to 0.8%.", "The modes and the stiffness are kept as at 0 K, so above 300 K a real crystal's coefficient usually rises further than these do.", "The full quasi-harmonic approximation, which lets the crystal soften as it swells and here, as a simplification, takes each frequency as a straight line in the strain, tends to overshoot in insulators.", "In our test, a finer set of wavevectors typically moved the Grüneisen parameter of a group of modes by under 0.1, but by up to 0.4, and its mean frequency by up to 6%.", "The listed modes are at the volume of 0 K, and their Grüneisen parameters are for pressure from all sides. A single mode's is less sure than a group's, above all at a low frequency.", "Left out are defects, melting and other changes of phase, and any anharmonicity beyond the modes' shift with strain.", "The spins are held in their order of 0 K at every temperature, so the change of volume as that order is lost, as in Invar, is left out too, as is their heat capacity.", "A mean coefficient is over the directions, and at one temperature unless a range is named. The bulk moduli are Reuss's bound. Those at 0 and 300 K are the static lattice's at those temperatures' volumes, so they have only the softening that comes from swelling. The modes are grouped by frequency, and their Grüneisen parameters are weighted by heat capacity. Those, the thermal pressures and any compliances are at the volume of 0 K with zero-point motion, and the mean coefficient is the thermal pressure over three times the modulus there.", "The remaining notes are on the crystal's structure and ground state.", "The measured crystal that matches it was made under high pressure, and may be only metastable at normal pressure.", "In our tests on oxides of divalent Mn or Ni, the gap in r²SCAN with a U was mostly too narrow, by up to 1.8 eV.", "r²SCAN+U can choose the wrong magnetic order, or give one to a crystal that really has none."], "values": {"mean_linear_expansion_at_300_K_1e-6_per_K": 5.8, "mean_linear_expansion_by_temperature_1e-6_per_K": {"100 K": 1.6, "200 K": 4.3, "300 K": 5.8, "400 K": 6.7, "500 K": 7.2, "700 K": 7.7, "1000 K": 8.0, "1300 K": 8.1}, "mean_linear_expansion_from_300_to_1000_K_1e-6_per_K": 7.4, "fully_quasi_harmonic_expansion_at_300_K_1e-6_per_K": 5.9, "mean_gruneisen_parameter_at_300_K": 1.24, "mean_frequency_by_third_of_the_modes_cm-1": {"lowest": 217, "middle": 400, "highest": 699}, "gruneisen_parameter_by_third_of_the_modes": {"lowest": 1.2, "middle": 1.5, "highest": 1.0}, "part_of_mean_expansion_by_third_of_the_modes_1e-6_per_K": {"lowest": 2.4, "middle": 2.4, "highest": 1.0}, "thermal_pressure_at_300_K_MPa_per_K": 3.8, "zero_point_swelling_percent_of_volume": 0.79, "volume_at_300_K_Å3_per_atom": 9.44, "density_at_300_K_g_per_cm3": 5.26, "static_bulk_modulus_GPa": 225, "bulk_modulus_at_0_K_GPa": 218, "bulk_modulus_at_300_K_GPa": 216, "heat_capacity_at_constant_pressure_at_300_K_J_per_K_mol_atoms": 17.5, "specific_heat_at_300_K_J_per_g_K": 0.584, "calculated_wavevectors": [{"at": "X", "modes_as_cm-1_and_gruneisen_parameter": [[155, 0.7], [155, 0.7], [164, 0.4], [164, 0.4], [206, 1.85], [207, 1.27], [207, 1.27], [209, 1.87], [225, 0.78], [227, 0.79], [278, 1.88], [278, 1.88], [280, 1.38], [280, 1.39], [322, 1.86], [323, 1.88], [347, 1.28], [347, 1.27], [358, 1.99], [358, 1.99], [396, 1.59], [396, 1.59], [422, 1.15], [422, 1.15], [473, 1.15], [474, 1.16], [482, 1.11], [483, 1.11], [486, 0.72], [486, 0.72], [540, 0.77], [540, 0.78], [575, 0.76], [575, 0.76], [789, 1.54], [789, 1.54], [800, 1.2], [802, 1.21], [815, 1.4], [815, 1.4], [885, 1.24], [885, 1.24]]}]}, "measured": ["The measured bulk modulus is 227 GPa, by x-ray diffraction under pressure, on single crystals (Finger et al., American Mineralogist, 1979).", "The measured heat capacity is 17.25 J/(K·mol of atoms), at 298 K (assessed by Robie and Hemingway, U.S. Geological Survey Bulletin 2131, 1995).", "The measured mean linear thermal expansion is 9.7 × 10⁻⁶/K, from 296 to 973 K, by x-ray diffraction, on a single crystal (Finger et al., American Mineralogist, 1979).", "A measured heat capacity also includes any share of the spins.", "Measured: bulk modulus 227 GPa (spinel, K' fixed at 4).", "Measured: bulk modulus 223 GPa (γ, spinel, powder, isothermal, assumed K' = 4.0, hydrostatic X-ray compression).", "Measured: density 5.348 g/cm³ (γ (spinel), 296 K, X-ray diffraction).", "Measured: density 5.35 g/cm³ (spinel, 298 K, X-ray).", "Measured: heat capacity 120.8 J/(mol K) (298.15 K, evaluated compilation).", "Measured: heat capacity 120.8 J/(mol K), or 17.25 J/(K·mol of atoms) (298.15 K, evaluated compilation).", "Measured: volume 9.30 Å³/atom (293 K, diffraction).", "Measured: volume 9.30 Å³/atom (296 K, diffraction)."], "structure": {"origin_choice": 2, "cell": {"a": 8.057}, "sites": [["Ni", "16c", 0, 0, 0], ["Si", "8b", 0.375, 0.375, 0.375], ["O", "32e", 0.2563, 0.2563, 0.2563]], "relaxed_in": "r²SCAN+U (U = 2.4 eV on Ni)", "starting_structure": "a measured one from the Crystallography Open Database"}, "ground_state": {"method": "r²SCAN+U", "program": "dft", "energy_above_hull_meV_per_atom": 0, "magnetic_order": "antiferromagnetic"}, "notes_on_the_results": {"notes": ["The wavevectors were chosen by the learned potential PET-OMat, which gives 6.4 × 10⁻⁶/K for the mean coefficient at 300 K, on a structure that the potential relaxed and DFT didn't. In our tests such a set typically missed a denser one's mean coefficient by 1%, and one time in ten by 4%.", "No mode at these wavevectors has a negative Grüneisen parameter.", "In DFT the crystal has no imaginary mode at the wavevectors that were calculated for these numbers, near the volume that zero-point motion gives it. It is stable throughout the zone in the learned potential PET-OMat, on a structure that the potential relaxed and DFT didn't.", "A separate calculation of its harmonic spectrum, by frozen waves, found no imaginary mode at its own wavevectors."]}, "run_times": {"this_property": ["The learned potential PET-OMat, relaxation, and quasi-harmonic phonons in supercells (14-atom unit cell): 61 s on 4 vCPUs (AMD EPYC).", "r²SCAN+U single point, 34 runs (28 atoms, spin-polarised): from 8 s to 33 s (both of those: 96 k-points) on 16 vCPUs, summing to 8.6 min.", "Together these used 2.4 vCPU-hours."]}}